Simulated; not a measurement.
{"series": "HfO2 with 2 Al on cation sites and 1 anion vacancy, in a cell of 32 formula units, as a (111) film", "what_changes": "the strain", "about": "These values are gathered from the members' own records, and the series may have further members that aren't given here. A pair of members is compared in the methods that have both. The methods disagree on it if two put it in opposite orders, each by more than any stated margin, and it's otherwise too close to tell if one is within that margin. Signs are counted likewise. A percentage is null where the mean size is within the margin. Agreement between methods doesn't show that they're right.", "quantities": [{"quantity": "the monoclinic (P2₁/c) phase's energy over that of the polar phase in the film's named orientation, in meV per formula unit"}, {"quantity": "the tetragonal (P4₂/nmc) phase's energy over that of the polar phase in the film's named orientation, in meV per formula unit"}, {"quantity": "the best-oriented polar phase's energy over that of the polar phase in the film's named orientation, in meV per formula unit"}, {"quantity": "the polar phase's gap, in eV", "methods_and_checks": ["DFT, from structures that the learned potential PET-MAD proposed. Each semilocal functional has its own relaxations, and any other method is a single point on those of r²SCAN+rVV10. A film is a bulk cell, strained from its own composition's stress-free polar phase. The gap counts a defect's level. The nearest checks against measurements follow. The HSE06 gap, against a film of Hf0.5Zr0.5O2: 6% too high on 1 value (mark 10%). This met our marks."], "agreement": {"margin": 0.03, "all methods": {"on_each_pair's_order": {"agree": 8, "disagree": 0, "too_close_to_tell": 2}}, "r²SCAN against r²SCAN+rVV10": {"on_each_pair's_order": {"agree": 6, "disagree": 0}, "mean_difference": 0.035, "mean_absolute_difference_as_percent_of_the_mean_size": 0.8}, "PBEsol against r²SCAN+rVV10": {"on_each_pair's_order": {"agree": 6, "disagree": 0}, "mean_difference": -0.478, "mean_absolute_difference_as_percent_of_the_mean_size": 11.1}, "LDA against r²SCAN+rVV10": {"on_each_pair's_order": {"agree": 6, "disagree": 0}, "mean_difference": -0.48, "mean_absolute_difference_as_percent_of_the_mean_size": 11.1}}}, {"quantity": "the barrier to uniform reversal by the tetragonal structure, in meV per formula unit"}, {"quantity": "the barrier to uniform reversal across the cation planes, in meV per formula unit"}, {"quantity": "the barrier on the lowest free path found, in meV per formula unit"}, {"quantity": "the polarisation that reverses by the tetragonal structure, in μC/cm²", "methods_and_checks": ["DFT, from structures that the learned potential PET-MAD proposed. Each semilocal functional has its own relaxations, and any other method is a single point on those of r²SCAN+rVV10. A film is a bulk cell, strained from its own composition's stress-free polar phase. The nearest checks against measurements follow, for r²SCAN+rVV10. The polarisation by the tetragonal route, against spontaneous ones inferred from Y-doped HfO2 films: 12% off on 3 values (mark 20%). This met our marks. That polarisation, against √3 times the remanent one of (111) HfO2 films with Ce, Y or Zr: 2.1 times as large on 5 values (mark 20%); the changes are 46% off; 2 of 2 go the right way. This missed our marks. A remanent value counts only the part of a film that is polar and switches."]}, {"quantity": "the polarisation that reverses across the cation planes, in μC/cm²", "methods_and_checks": ["DFT, from structures that the learned potential PET-MAD proposed. Each semilocal functional has its own relaxations, and any other method is a single point on those of r²SCAN+rVV10. A film is a bulk cell, strained from its own composition's stress-free polar phase. The nearest checks against measurements follow, for r²SCAN+rVV10. The polarisation by the tetragonal route, against spontaneous ones inferred from Y-doped HfO2 films: 12% off on 3 values (mark 20%). This met our marks. That polarisation, against √3 times the remanent one of (111) HfO2 films with Ce, Y or Zr: 2.1 times as large on 5 values (mark 20%); the changes are 46% off; 2 of 2 go the right way. This missed our marks. A remanent value counts only the part of a film that is polar and switches."]}]}